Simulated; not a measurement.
{"formula": "Sr2LaWN4", "space_group": "Pmn2_1", "property": "magnetic ground state among collinear orders", "method": {"name": "r²SCAN", "program": "dft", "known_error": "On insulators without a U in our tests, it told rightly whether a magnet has a net moment or is an antiferromagnet in 124 of 135, missed measured ordered moments by 0.4 μB on average, and gave an order to 9 of 22 that really have none. Its competing phases and elements may have used any of our builds. Put on one zero, their energies agreed within 0.13 meV per atom in nine of ten, but about one magnetic run in fifty ended in another state."}, "notes": ["The moments are spins alone, and a site's is that within a sphere whose radius is about 0.4 of its atom's shortest bond.", "A label such as N3 counts that element's sites, in the structure's order.", "The values leave out spin–orbit coupling."], "caution": "Some of these results are doubtful; see the notes after them.", "values": {"magnetic_order": "antiferromagnetic", "kind_of_order_is_decided_in_this_method": true, "net_moment_μB_per_formula_unit": 0.0, "site_moments_μB": {"Sr": [0.02, -0.02, 0.01, -0.01], "La": [0.05, -0.05], "W": [0.01, -0.01], "N3": [0.01, -0.01, 0.0]}, "list_of_orders": [{"order": "the ground state's order (spins opposed in half of the La–La pairs at 5.27 Å, all at 5.62 Å and none at 7.11 Å)", "energy_meV_per_magnetic_atom": -6.7}, {"order": "an opposed order", "energy_meV_per_magnetic_atom": -6.2}, {"order": "spins opposed in half of the La–La pairs at 5.27 Å, all at 5.62 Å and all at 7.11 Å", "energy_meV_per_magnetic_atom": -4.8}, {"order": "spins opposed in half of the La–La pairs at 5.27 Å, none at 5.62 Å and none at 7.11 Å", "energy_meV_per_magnetic_atom": -0.5}, {"order": "spins opposed in all of the La–La pairs at 5.27 Å, none at 5.62 Å and none at 7.11 Å", "energy_meV_per_magnetic_atom": -0.4}, {"order": "parallel spins", "energy_meV_per_magnetic_atom": 0}]}, "structure": {"cell": {"a": 7.833, "b": 7.106, "c": 5.618}, "sites": [["Sr", "4b", 0.2479, 0.1566, 0], ["La", "2a", 0, 0.6506, 0.0065], ["W", "2a", 0, 0.3415, 0.5364], ["N", "2a", 0, 0.3465, 0.8663], ["N", "2a", 0, 0.6006, 0.4498], ["N", "4b", 0.2029, 0.2151, 0.4532]], "relaxed_in": "r²SCAN", "starting_structure": "a calculated one from the Alexandria database"}, "ground_state": {"method": "r²SCAN", "program": "dft", "energy_above_hull_meV_per_atom": 100}, "notes_on_the_results": {"notes": ["By their coarse meshes of k-points, the list's energies can be several meV off.", "Spins are opposed in half of the La–La pairs at 5.27 Å and in all at 5.62 Å. Each spin is spread over several atoms or lies between them. The spin density's absolute value adds up to 0.89 μB per formula unit, and the moments within atomic spheres, without their signs, to 0.12. The state that counts as parallel spins has a net moment of 1.00 μB per formula unit.", "This is the lowest state found from 23 collinear starts. The list's distances and energies, per La, are from rougher runs with fewer k-points, on the structure relaxed from parallel spins. With the full k-points, and relaxed only where that promised a gain, this state lies 6.7 meV per La below parallel spins. Relaxing this order promised next to no gain, so its structure is the one to which the parallel start relaxed. Most of the moment lies outside the spheres of the atoms that count as magnetic, so these energies aren't couplings between those atoms' spins. The list leaves out the starts that lost their opposed spins, or that were compared only on other k-points, and some higher states."]}}